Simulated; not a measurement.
{"formula": "CsRbGa2As2O7", "space_group": "Imm2", "property": "band gap under pressure", "method": {"name": "r²SCAN, from cells of slightly less and more volume with the shape and atoms relaxed, at 0 K", "program": "dft", "known_error": "In our tests of r²SCAN on nine mostly stiff crystals without moments, the gap's dE/d ln V was on average 1.0 eV from the measured one and its dE/dP 7 meV per GPa, though a soft crystal's error per GPa can be many times that."}, "notes": ["The remaining notes are on the crystal's structure and ground state.", "The gap in r²SCAN is typically 20 to 30% too narrow, by our tests."], "caution": "Some of these results are doubtful; see the notes after them.", "structure": {"cell": {"a": 5.58, "b": 9.979, "c": 8.884}, "sites": [["Cs", "2a", 0, 0, 0], ["Rb", "2b", 0, 0.5, 0.1546], ["Ga", "4d", 0, 0.3362, 0.7454], ["As", "4d", 0, 0.2103, 0.4167], ["O", "2b", 0, 0.5, 0.8325], ["O", "4d", 0, 0.3498, 0.5384], ["O", "8e", 0.2374, 0.267, 0.2993]], "relaxed_in": "r²SCAN", "starting_structure": "a calculated one from the Open Quantum Materials Database"}, "values": {"gap_slope_with_pressure_meV_per_GPa": 8.8, "gap_slope_with_log_volume_eV": -0.42, "least_direct_gap_slope_with_log_volume_eV": -0.43, "hydrostatic_bulk_modulus_GPa": 47.7}, "ground_state": {"method": "r²SCAN", "program": "dft", "energy_above_hull_meV_per_atom": 1, "band_gap_eV": 4.14, "magnetic_order": "none"}, "notes_on_the_results": {"notes": ["With 2% less and more volume (steps of 0.02 in ln V), and the shape and atoms relaxed, the pressure changes by +1.00 and −0.91 GPa, which is a bulk modulus of 47.7 GPa. Each 1% of volume changes a by 0.14%, b by 0.52% and c by 0.34%.", "The r²SCAN gap changes by +6 meV when squeezed and by −11 meV when stretched, so dE/d ln V is −0.42 eV and dE/dP is 8.8 meV per GPa. The two sides differ, so that slope is rough.", "The least direct gap changes by +5 meV when squeezed and by −12 meV when stretched, so its dE/d ln V is −0.43 eV and its dE/dP is 9.0 meV per GPa. The two sides differ, so that slope is rough.", "A slope of under 1 eV in the volume is within the method's error, so even its sign is unsure."]}, "run_times": {"this_property": ["r²SCAN relaxation in a fixed cell, 6 runs (13 atoms, 192 k-points): from 6 s (1 step) to 51 s (4 steps) on 16 vCPUs, summing to 3.0 min.", "r²SCAN single point with band energies, 3 runs (13 atoms, 45 k-points): from 17 s (bands at 39 k-points) to 25 s (bands at 40 k-points) on 4 vCPUs (Intel Xeon), summing to 66 s.", "Together these used 52 vCPU-minutes."]}}